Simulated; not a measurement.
{"formula": "Tl2Ba2CuO6", "space_group": "Cmce", "property": "magnetic moments under pressure", "method": {"name": "r²SCAN, from cells of slightly less and more volume with the shape and atoms relaxed, at 0 K", "program": "dft", "known_error": "In our tests of r²SCAN on three strongly magnetic metals, the net moment's fall with pressure was within 12% of the measured one in two of them, but three times too small in YFe₂, and in 29 crystals whose d ln m/d ln V was 1 or more, another meta-GGA found no magnetic order in half, and typically differed by a factor of two in the rest."}, "notes": ["The values leave out spin–orbit coupling.", "The remaining notes are on the crystal's structure and ground state.", "Without a U, r²SCAN can turn an insulating oxide or halide with moments into a metal.", "r²SCAN can give a metal moments that are too large, or that the real one lacks, and can choose the wrong order."], "structure": {"cell": {"a": 5.449, "b": 23.577, "c": 5.501}, "sites": [["Tl", "8f", 0, 0.202, 0.014], ["Ba", "8f", 0, 0.0807, 0.5007], ["Cu", "4a", 0, 0, 0], ["O", "8e", 0.25, 0, 0.25], ["O", "8f", 0, 0.1172, 0.0011], ["O", "8f", 0, 0.2119, 0.4598]], "relaxed_in": "r²SCAN", "starting_structure": "a measured one from the Crystallography Open Database"}, "values": {"log_moment_slope_with_log_volume": 1.99, "hydrostatic_bulk_modulus_GPa": 77.5}, "ground_state": {"method": "r²SCAN", "program": "dft", "energy_above_hull_meV_per_atom": 0, "magnetic_order": "antiferromagnetic"}, "notes_on_the_results": {"notes": ["With 2% less and more volume (steps of 0.02 in ln V), and the shape and atoms relaxed, in the same magnetic order, the pressure changes by +1.62 and −1.48 GPa, which is a bulk modulus of 77.5 GPa. Each 1% of volume changes a by 0.30%, b by 0.33% and c by 0.38%.", "The integral of the spin density's size, which is 0.06 μB per atom, changes by −4.56% when squeezed and by +3.39% when stretched, so d ln m/d ln V is 1.99."]}, "run_times": {"this_property": ["r²SCAN relaxation in a fixed cell, 6 runs (22 atoms, 270 k-points, spin-polarised): from 55 s (1 step) to 3.0 min (6 steps) on 16 vCPUs (Intel Xeon), summing to 13 min."]}}